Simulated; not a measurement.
{"formula": "NiGa", "space_group": "Pm-3m", "property": "relaxed structure and ground state", "method": {"name": "r²SCAN", "program": "ABINIT 10.8.3", "in_general": "The crystal is relaxed with density functional theory in ABINIT, a plane-wave PAW code, using r²SCAN, a meta-GGA functional, with spin. DFT starts from a learned potential's guess (PET-MAD or PET-OMat) where that lies near the starting structure, and from the starting structure too where the guess goes far. A few collinear magnetic orders are tried wherever a moment survives, and the relaxation keeps the starting symmetry unless such an order lowers it. All this is at 0 K, for perfectly ordered crystals, without zero-point energy, spin–orbit coupling, a Hubbard U or long-range dispersion forces. ABINIT's PAW files are the JTH set, which was made with PBE."}, "values": {"volume_Å3_per_atom": 11.98, "density_g_per_cm3": 8.9, "formation_energy_eV_per_atom": -0.359, "band_gap_eV": 0.0, "magnetic_order": "none"}, "structure": {"cell": {"a": 2.883}, "sites": [["Ni", "1a", 0, 0, 0], ["Ga", "1b", 0.5, 0.5, 0.5]], "relaxed_in": "r²SCAN", "starting_structure": "a measured one from the Crystallography Open Database", "before_relaxation": {"space_group": "Pm-3m", "cell": {"a": 2.886}, "sites": [["Ni", "1a", 0, 0, 0], ["Ga", "1b", 0.5, 0.5, 0.5]]}}, "measured": ["Measured at an unlisted temperature: a = 2.886 Å (Guérin and Guivarc’h, Journal of Applied Physics 66, 2122, 1989; COD 1523760). The relaxed volume is 0.3% smaller."], "notes_on_the_results": {"notes": ["Relaxed NiGa: space group Pm-3m, 2 atoms in the primitive cell, 11.98 Å³ per atom, 8.90 g/cm³", "Neighbours: Ni has 8 Ga at 2.50 Å and 6 Ni at 2.88 Å. Ga has 8 Ni at 2.50 Å and 6 Ga at 2.88 Å.", "Formation energy: −0.359 eV per atom, from ferromagnetic fcc Ni (space group Fm-3m) and α-Ga (space group Cmce).", "Magnetism: no moments. No lower state came from starting with parallel spins.", "Band gap (r²SCAN): none, so it is a metal. The density of states at the Fermi level, averaged over about 0.1 eV, is 0.40 per eV per atom."]}, "run_times": {"this_calculation": ["ABINIT, r²SCAN single point, 4 runs (2 atoms, light settings): from 36 s (13×13×13 k-mesh) to 86 s (13×13×13 k-mesh, spin-polarised) on 16 vCPUs (AMD EPYC), summing to 4.0 min.", "The learned potential PET-OMat, finite-difference Hessian to precondition DFT's relaxation, 2 runs (2 atoms): 10 to 11 s each on 4 vCPUs (AMD EPYC).", "ABINIT, r²SCAN relaxation, 2 runs (2 atoms, 2 steps): 62 s (2,048 k-points) and 2.7 min (4,394 k-points) on 16 vCPUs (AMD EPYC).", "ABINIT, r²SCAN single point with band energies (2 atoms, 2,048 k-points, bands at 176 k-points): 59 s on 16 vCPUs (AMD EPYC).", "Together these used 2.3 vCPU-hours."]}}